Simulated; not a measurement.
{"formula": "NaPO3", "space_group": "P-1", "property": "point defect", "of": {"defect": "interstitial O"}, "method": {"name": "HSE06 supercell at one k-point, with the atoms held where r²SCAN left them after a search in PBEsol, and corrected for its size", "program": "VASP 6.6.1, with our DFT code for the band gap and the permittivities, and pydefect 0.10.1 for the correction"}, "notes": ["Charges from +2 to −2 were calculated, in a supercell of 90 atoms whose images lie 10.0 Å apart. There, at one mean-value k-point, away from Γ, VASP relaxed 17 defect structures with PBEsol, and then, with r²SCAN, the best at each charge that the defect held. A relaxation stops, often at its first step in the second functional, once it is predicted to gain under 4 meV more in the first or 8 meV in the second, and that gain is counted. One that runs out of steps may have up to 50 meV left. The size correction (after Kumagai and Oba) uses a static permittivity of 4.6 to 5.8 by axis.", "Each charge's spin was chosen at a k-point that splits degenerate levels, and in PBEsol unless another came close there, so a higher one may be the true one. Only its likeliest places were calculated, so a lower one may have been missed. Only the nearest neighbours are listed, so longer bonds may be left out.", "The remaining notes are on the crystal's structure and ground state.", "The gap in r²SCAN is typically 20 to 30% too narrow, by our tests."], "caution": "Some of these results are doubtful; see the notes after them.", "values": {"host_band_gap_eV": 7.2, "stable_charges": [1, 0, -1, -2], "transition_levels": [{"charges": "+1/0", "above_valence_band_eV": 1.39, "below_conduction_band_eV": 5.82}, {"charges": "0/-1", "above_valence_band_eV": 3.13, "below_conduction_band_eV": 4.07}, {"charges": "-1/-2", "above_valence_band_eV": 3.18, "below_conduction_band_eV": 4.02}]}, "structure": {"cell": {"a": 7.017, "b": 7.066, "c": 7.832, "alpha": 93.61, "beta": 103.12, "gamma": 90.01}, "sites": [["Na", "2i", 0.0551, 0.2516, 0.2799], ["Na", "2i", 0.256, 0.4769, 0.0148], ["Na", "2i", 0.4215, 0.7434, 0.7017], ["P", "2i", 0.0405, 0.7369, 0.3187], ["P", "2i", 0.2806, 0.9461, 0.1162], ["P", "2i", 0.3792, 0.2644, 0.6784], ["O", "2i", 0.0431, 0.5623, 0.2016], ["O", "2i", 0.1271, 0.7334, 0.5099], ["O", "2i", 0.132, 0.9133, 0.2424], ["O", "2i", 0.1772, 0.1839, 0.7105], ["O", "2i", 0.2424, 0.8062, 0.962], ["O", "2i", 0.2755, 0.1541, 0.0956], ["O", "2i", 0.3658, 0.2694, 0.4873], ["O", "2i", 0.4415, 0.4381, 0.7968], ["O", "2i", 0.4893, 0.9124, 0.247]], "relaxed_in": "r²SCAN", "starting_structure": "a calculated one from the Materials Project"}, "ground_state": {"method": "r²SCAN", "program": "our DFT code", "energy_above_hull_meV_per_atom": 0, "magnetic_order": "none"}, "notes_on_the_results": {"notes": ["VASP then ran HSE06 on four of the defect's structures and on the perfect cell, with the atoms held. Those are the states that were stable in r²SCAN or might become so, and the hybrid hasn't tested any other charge. The valence-band top is the perfect cell's highest level, moved by r²SCAN's step from its k-point to the true top, and the gap of 7.2 eV is HSE06's by our DFT code.", "As the Fermi level rises through the gap, the defect's charge goes from +1 to 0, then −1, then −2. (+1/0) lies 1.39 eV above the valence-band top and 5.82 eV below the conduction-band bottom. (0/−1) lies 3.13 eV above the valence-band top and 4.07 eV below the conduction-band bottom. (−1/−2) lies 3.18 eV above the valence-band top and 4.02 eV below the conduction-band bottom.", "Counting from the valence-band top, the study from r²SCAN's energies, in the same gap, has (+1/0) at 1.39 eV; (0/−1) at 2.89 eV; (−1/−2) at 3.30 eV.", "At a charge of −2, it has 2 P at 1.56 to 1.78 Å and 1 Na at 2.30 Å, and one P atom has moved 0.8 Å towards it. At a charge of −1, with one unpaired electron and 93% of the atoms' spin on two O, it has 1 P at 1.61 Å and 1 Na at 2.26 Å, and one O atom has moved 0.9 Å away from it. At a charge of 0, it has 1 O at 1.56 Å and 1 P at 1.78 Å. At a charge of +1, with one unpaired electron and 71% of the atoms' spin on one O, it has 1 O at 1.35 Å.", "At a charge of 0, HSE06 leaves a force of 1.2 eV/Å, net of any in the perfect cell, on an atom, so that state might gain up to some tenths of an eV by relaxing.", "The charge −1 is stable by only 0.03 eV, which is within this method's error, so it may not be stable at all. In the study in r²SCAN, the last hole at a charge of +1 is bound hardly more deeply, if at all, than one that traps itself in the perfect crystal, which gains 1.30 eV with its self-interaction avoided. So it may belong or pass to the host, and that charge may not be stable. HSE06 often makes so wide a gap too narrow, by a few tenths of an eV or, in the widest, by over 2 eV, so levels may lie further from one edge or both than is given, and one just inside the true gap may be missed."], "on_the_method": {"known_error": "This sort of defect wasn't checked systematically, but donors' levels deeper than 0.1 eV were 0.3 eV from measured ones on average, and anion vacancies' 0.5 eV."}}, "run_times": {"this_property": ["Our DFT code, r²SCAN single point (30 atoms, 24 k-points): 26 s on 4 vCPUs (Intel Xeon Platinum 8259CL).", "Our DFT code, HSE06 single point with band energies (30 atoms, 18 k-points, bands at 1 k-point): 1.8 min on 16 vCPUs (AMD EPYC).", "Our DFT code, r²SCAN single point with band energies (30 atoms, 48 k-points, bands at 4 k-points): 10 s on 16 vCPUs (AMD EPYC).", "Our DFT code, r²SCAN DFPT Γ-point phonons, permittivity and Born charges with their ground state (30 atoms, 24 k-points, further k-points of its own for the field's response): 53 s on 16 vCPUs (AMD EPYC).", "pydefect, finite-size charge corrections, 19 runs: 2 to 4 s each on 4 vCPUs, summing to 53 s.", "Its runs, timed or not, include those on the perfect crystal, and the semilocal search for the defect's structures."]}}